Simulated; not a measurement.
{"series": "Scattering at the faces of Ir (fcc), with one adsorbed Al in the cell", "what_changes": "the face", "about": "These values are gathered from the members' own records, and the series may have further members that aren't given here. A pair of members is compared in the methods that have both. The methods disagree on it if two put it in opposite orders, each by more than any stated margin, and it's otherwise too close to tell if one is within that margin. Signs are counted likewise. A percentage is null where the mean size is within the margin. Agreement between methods doesn't show that they're right.", "quantities": [{"quantity": "the defect's cross-section, in Å²", "methods_and_checks": ["Plane-wave PAW DFT in the DFT code gave the probabilities with which the face reflects each Bloch state at the Fermi level of a half-infinite crystal into each other one. Boltzmann's equation then gave what that costs a current along the face, with the crystal's own band velocities and one mean free path for all states. Nothing is fitted. Structures were relaxed in r²SCAN (with rVV10 under a sheet), in cells about 1 nm wide, but for steps and ordered layers. A learned potential first relaxed any defects and roughness, and annealed or melted any cover that was laid at random, which may have ordered. All methods share those structures. Faces and their endings were chosen by their geometry, and not by their energies. drift_lost is 0 for a face that keeps every electron's velocity along it, and 1 for a diffuse one, and it passes 1 where electrons are turned back. One minus it is the specularity that gives a thick film the same resistivity under Fuchs' boundary condition on this crystal's own Fermi surface. That isn't the one that the free-electron formula would fit, nor the share that keeps its wavevector. The added resistivity times the thickness is for one such face on a film that is much thicker than the mean free path, and doesn't depend on that path. Both are means over the current's directions in the face, unless one is named. A point defect's cross-section is the rise in drift_lost over the flat bare face's, times the area for each defect. The atoms are frozen. Left out are roughness on scales beyond the cell, any conduction by surface states or by a covering layer itself, collisions while an electron lingers at the face, and a thin film's own quantised bands. This method missed its lab check. The main method differed from 14 measured rises in resistivity of thin single-crystal films, of 6 elemental metals, by a factor of 1.8 on average (all too low), with a guessed roughness or cover and the other face diffuse. In the one magnet it was over fourfold too low. It differed from 12 measured effects of covering or roughening a face by a factor of 2.0 on average, and on differences between one metal's covers did hardly better than predicting none. Nearly all of those measurements are from one laboratory. No compound has a firm check. Earlier calculations of scattering at faces missed too. For adsorbates in eight small cells, a cutoff of 570 eV, a thicker slab and a denser self-consistent mesh each moved drift_lost by at most 1.5%, four times the summed k-points by at most 3% (but one bare face's by 7%), and a deeper and finer relaxation by at most 6%. Cells 1.5 times as wide moved it by at most 3% for four rough faces and by +13% for an oxidised one, and raised four lone adsorbates' cross-sections by 0 to 23%. A smearing of 0.2 eV can itself change a face's reflections. Quantum wave packets, in tight-binding models fitted to DFT, were run on wide unrelaxed films 4 to 10 nm thick, with a lifetime of 15 fs. Their rise over the bulk's resistivity was the following multiple of this model's for the same finite film: 1.07 to 1.4 for rough Cu(111) and Cu(100), 1.4 to 1.6 for rough Rh(111), 1.6 to 2.4 for rough Mo(100), 0.8 to 0.9 for flat Cu(111), 1.2 to 1.3 for flat Rh(111), and 1.6 to 1.9 for flat Mo(100). On flat Cu(100) they gave a rise of 2 to 4%, where this model gives under 0.5%."], "members": [{"member": "Ir(111)", "note": "It has one in each 102 Å².", "r²SCAN": 17.4, "PBEsol": 15.3, "LAK": 19.6, "PBEsol+SOC": 15.4}, {"member": "Ir(100)", "note": "It has one in each 118 Å².", "r²SCAN": 14.0, "PBEsol": 13.5, "LAK": 13.1, "PBEsol+SOC": 15.5}], "agreement": {"margin": 1.5, "all methods": {"on_each_member's_sign": {"agree": 2, "disagree": 0}, "on_each_pair's_order": {"agree": 0, "disagree": 0, "too_close_to_tell": 1}}, "PBEsol against r²SCAN": {"on_each_member's_sign": {"agree": 2, "disagree": 0}, "on_each_pair's_order": {"agree": 1, "disagree": 0}, "mean_difference": -1.3, "mean_absolute_difference_as_percent_of_the_mean_size": 8.3, "mean_absolute_difference_in_changes_between_members_as_percent_of_their_mean_size": 47.1}, "LAK against r²SCAN": {"on_each_member's_sign": {"agree": 2, "disagree": 0}, "on_each_pair's_order": {"agree": 1, "disagree": 0}, "mean_difference": 0.65, "mean_absolute_difference_as_percent_of_the_mean_size": 9.9, "mean_absolute_difference_in_changes_between_members_as_percent_of_their_mean_size": 91.2}, "PBEsol+SOC against r²SCAN": {"on_each_member's_sign": {"agree": 2, "disagree": 0}, "on_each_pair's_order": {"agree": 0, "disagree": 0, "too_close_to_tell": 1}, "mean_difference": -0.25, "mean_absolute_difference_as_percent_of_the_mean_size": 11.1, "mean_absolute_difference_in_changes_between_members_as_percent_of_their_mean_size": 102.9}}}, {"quantity": "the rise in resistivity times thickness for one defect on each nm², in µΩ cm nm", "methods_and_checks": ["Plane-wave PAW DFT in the DFT code gave the probabilities with which the face reflects each Bloch state at the Fermi level of a half-infinite crystal into each other one. Boltzmann's equation then gave what that costs a current along the face, with the crystal's own band velocities and one mean free path for all states. Nothing is fitted. Structures were relaxed in r²SCAN (with rVV10 under a sheet), in cells about 1 nm wide, but for steps and ordered layers. A learned potential first relaxed any defects and roughness, and annealed or melted any cover that was laid at random, which may have ordered. All methods share those structures. Faces and their endings were chosen by their geometry, and not by their energies. drift_lost is 0 for a face that keeps every electron's velocity along it, and 1 for a diffuse one, and it passes 1 where electrons are turned back. One minus it is the specularity that gives a thick film the same resistivity under Fuchs' boundary condition on this crystal's own Fermi surface. That isn't the one that the free-electron formula would fit, nor the share that keeps its wavevector. The added resistivity times the thickness is for one such face on a film that is much thicker than the mean free path, and doesn't depend on that path. Both are means over the current's directions in the face, unless one is named. A point defect's cross-section is the rise in drift_lost over the flat bare face's, times the area for each defect. The atoms are frozen. Left out are roughness on scales beyond the cell, any conduction by surface states or by a covering layer itself, collisions while an electron lingers at the face, and a thin film's own quantised bands. This method missed its lab check. The main method differed from 14 measured rises in resistivity of thin single-crystal films, of 6 elemental metals, by a factor of 1.8 on average (all too low), with a guessed roughness or cover and the other face diffuse. In the one magnet it was over fourfold too low. It differed from 12 measured effects of covering or roughening a face by a factor of 2.0 on average, and on differences between one metal's covers did hardly better than predicting none. Nearly all of those measurements are from one laboratory. No compound has a firm check. Earlier calculations of scattering at faces missed too. For adsorbates in eight small cells, a cutoff of 570 eV, a thicker slab and a denser self-consistent mesh each moved drift_lost by at most 1.5%, four times the summed k-points by at most 3% (but one bare face's by 7%), and a deeper and finer relaxation by at most 6%. Cells 1.5 times as wide moved it by at most 3% for four rough faces and by +13% for an oxidised one, and raised four lone adsorbates' cross-sections by 0 to 23%. A smearing of 0.2 eV can itself change a face's reflections. Quantum wave packets, in tight-binding models fitted to DFT, were run on wide unrelaxed films 4 to 10 nm thick, with a lifetime of 15 fs. Their rise over the bulk's resistivity was the following multiple of this model's for the same finite film: 1.07 to 1.4 for rough Cu(111) and Cu(100), 1.4 to 1.6 for rough Rh(111), 1.6 to 2.4 for rough Mo(100), 0.8 to 0.9 for flat Cu(111), 1.2 to 1.3 for flat Rh(111), and 1.6 to 1.9 for flat Mo(100). On flat Cu(100) they gave a rise of 2 to 4%, where this model gives under 0.5%."], "members": [{"member": "Ir(111)", "note": "It has one in each 102 Å².", "r²SCAN": 1.02, "PBEsol": 0.9, "LAK": 1.16, "PBEsol+SOC": 0.96}, {"member": "Ir(100)", "note": "It has one in each 118 Å².", "r²SCAN": 1.04, "PBEsol": 0.99, "LAK": 0.99, "PBEsol+SOC": 1.19}], "agreement": {"margin": 0.2, "all methods": {"on_each_member's_sign": {"agree": 2, "disagree": 0}, "on_each_pair's_order": {"agree": 0, "disagree": 0, "too_close_to_tell": 1}}, "PBEsol against r²SCAN": {"on_each_member's_sign": {"agree": 2, "disagree": 0}, "on_each_pair's_order": {"agree": 0, "disagree": 0, "too_close_to_tell": 1}, "mean_difference": -0.085, "mean_absolute_difference_as_percent_of_the_mean_size": 8.3, "mean_absolute_difference_in_changes_between_members_as_percent_of_their_mean_size": null}, "LAK against r²SCAN": {"on_each_member's_sign": {"agree": 2, "disagree": 0}, "on_each_pair's_order": {"agree": 0, "disagree": 0, "too_close_to_tell": 1}, "mean_difference": 0.045, "mean_absolute_difference_as_percent_of_the_mean_size": 9.2, "mean_absolute_difference_in_changes_between_members_as_percent_of_their_mean_size": null}, "PBEsol+SOC against r²SCAN": {"on_each_member's_sign": {"agree": 2, "disagree": 0}, "on_each_pair's_order": {"agree": 0, "disagree": 0, "too_close_to_tell": 1}, "mean_difference": 0.045, "mean_absolute_difference_as_percent_of_the_mean_size": 10.2, "mean_absolute_difference_in_changes_between_members_as_percent_of_their_mean_size": null}}}]}